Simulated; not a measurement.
{"material": "PdIn on InGaP₂(110)", "family": "semiconductors under one contact", "design": {"semiconductor": "InGaP2", "face": "(110)", "contact": "PdIn"}, "name": "PdIn on InGaP₂(110)", "semiconductor": "InGaP2", "semiconductor_face": "(110)", "contact": "PdIn", "contact_structure": "CsCl type", "contact_space_group": "Pm-3m", "spin": "none, so any magnetic order is left out", "terminating_element": null, "segregated_element": null, "method": "Periodic cells of alternating semiconductor and contact, each with two interfaces and its own orientation of the contact, which takes the strain. The learned potential PET-MAD chose each cell's endings and arrangement. Our DFT code then relaxed all but the semiconductor's middle in r²SCAN (PAW, 480 eV). A barrier joins r²SCAN's Fermi level to the bulk's HSE06 band edges through the electrostatic potential in that middle, with spin–orbit coupling in the valence edge. It and the interface energy are means of the cell's two interfaces. The interface energy is against the bulk semiconductor and the strained contact, whose strain energy is the learned potential's, at the chemical potentials given, which are in the middle of any range that is left free, and against the pure element for any added atoms. That with no reservoir has each cell at the potentials that favour it least, of those that the two crystals allow with the difference between the two mixed elements held as given. A relaxation has settled once its forces are under 0.12 eV/Å and the next step promises under 0.03 eV, or once they are under 0.35 eV/Å and two steps have gained under 0.03 eV.", "check_against_measurements": {"summary": "The calculated electron barriers were compared with 84 published values, for cleanly laid metals and a few silicides on 16 semiconductors, and their difference between two semiconductors under one contact was 0.42 eV off (root mean square), or 0.38 eV without two partly finished cases. Diamond, SiC, GaN and ZnO were then set aside, as their barriers had been 0.6 to 1.2 eV off in separate checks of changing the contact, and on the other eleven it was 0.30 eV off, against 0.58 eV for predicting none, with barriers that were 0.16 eV too low on average, and nearly 0.4 eV on ZnS, ZnTe and CdTe. The difference between two contacts on one III–V crystal was worse than predicting none, and so was that between two nitrides or other such compounds on Si or Ge. On Ge, counting a later comparison, six of the seven contacts that were calculated under 0.35 eV measure 0.49 to 0.60. The ordered alloys, InAs, GaSb, AlSb, AlP, BP, BAs, BeTe, CdSe, the polar faces of CdS, compound contacts on any of these but Si and Ge, hole barriers, interface energies and the effect of changing the face are unchecked.", "properties": {"electron barrier": {"bar": "missed, with an error in a change of 0.42 eV, against a bar of 0.40 and 1.50 for predicting no change, once two partly finished cases are counted", "least_change_taken_as_resolved": "0.45 eV"}}, "failed": {"a barrier's change between two contacts on one III–V crystal": "an error in a change of 0.22 eV, against a bar of 0.40 and 0.17 for predicting no change", "a barrier's change between two nitrides or other such compounds on Si or Ge": "an error in a change of 0.36 eV, against a bar of 0.40 and 0.26 for predicting no change"}}, "notes": ["every interface is clean and at 0 K; the search lets the outer 3 to 4 Å of each crystal mix, which for a reactive metal can take up most or all of the contact, as that may be only 11 Å thick", "the search is short and can miss the lowest arrangement, and the barriers have no image lowering or band bending", "the k-mesh is shifted to leave out the zone's centre, so states at a band's very edge aren't sampled; a negative barrier means that the Fermi level lies in the band, and its size is rough", "VASP supplied the band edges' small steps from the k-mesh to the true extrema, and the spin–orbit shift", "the two mixed elements' chemical potentials differ as the energies of formation of InP and GaP do, or as nearly as the contact allows", "InGaP₂ is an ordered crystal, which stands for the alloy with equal parts"], "electron_barrier_eV": 0.99, "hole_barrier_eV": 0.74, "hse06_band_gap_eV": 1.73, "interface_energy_J_per_m2": 0.74, "interface_energy_with_no_reservoir_J_per_m2": 0.91, "values_are": "means over the cells", "cells_without_a_result": 0, "barrier_standard_error_eV": 0.07, "barrier_standard_error_is": "from the 0.14 eV by which such a contact's cells usually scatter", "chemical_potentials_against_the_elements_eV": {"In": -0.35, "Ga": -0.64, "P": -0.35, "Pd": -0.79}, "cells": [{"contact_face": "(100)", "contact_strains_percent": [0.4, -5.1], "area_angstrom2": 91.5, "formula": "Ga24In73P52Pd38", "electron_barrier_eV": 0.97, "hole_barrier_eV": 0.76, "interface_energy_J_per_m2": 0.74, "k_mesh": [4, 4, 1], "largest_force_eV_per_angstrom": 0.039, "relaxation_settled": true, "thickest_mixed_layer_angstrom": 0.0, "contact_atoms": 83, "contact_atoms_over_3.6_angstrom_from_the_semiconductors": 63, "structure_from_the_learned_potential": {"lattice_angstrom": [[8.004, 5.714, 0.0], [-8.004, 5.714, 0.0], [2.63, 3.796, 42.964]], "species": ["Pd", "Pd", "Pd", "Pd", "Pd", "Pd", "Pd", "Pd", "Pd", "In", "In", "In", "In", "In", "In", "In", "In", "In", "Pd", "In", "P", "In", "P", "In", "In", "P", "P", "P", "P", "P", "P", "Ga", "Ga", "Ga", "Ga", "In", "In", "In", "In", "P", "P", "P", "P", "Ga", "P", "Ga", "P", "Ga", "P", "Ga", "P", "P", "In", "P", "In", "P", "In", "P", "In", "Ga", "P", "Ga", "P", "Ga", "P", "Ga", "P", "P", "In", "P", "In", "P", "In", "P", "In", "Ga", "P", "Ga", "P", "Ga", "P", "Ga", "P", "P", "In", "P", "In", "P", "In", "P", "In", "Ga", "P", "Ga", "P", "Ga", "P", "Ga", "P", "P", "P", "P", "P", "In", "In", "In", "In", "Ga", "Ga", "Ga", "P", "Ga", "P", "P", "P", "P", "P", "In", "P", "In", "P", "In", "In", "Pd", "In", "In", "In", "In", "In", "In", "In", "In", "In", "Pd", "Pd", "Pd", "Pd", "Pd", "Pd", "Pd", "Pd", "Pd", "In", "In", "In", "In", "In", "In", "In", "In", "In", "Pd", "Pd", "Pd", "Pd", "Pd", "Pd", "Pd", "Pd", "Pd", "In", "In", "In", "In", "In", "In", "In", "In", "In", "Pd", "Pd", "Pd", "Pd", "Pd", "Pd", "Pd", "Pd", "Pd", "In", "In", "In", "In", "In", "In", "In", "In", "In"], "cartesian_positions_angstrom": [[-4.878, 6.181, -16.485], [-3.27, 8.84, -16.452], [-0.344, 6.76, -16.376], [1.254, 9.446, -16.36], [3.969, 7.438, -16.26], [0.235, 2.451, -16.244], [-2.186, 4.31, -16.258], [6.561, 5.557, -16.226], [2.143, 4.969, -16.182], [2.572, 2.63, -14.841], [-0.96, 8.977, -14.832], [-4.472, 4.007, -14.791], [-2.607, 6.59, -14.667], [-1.873, 1.99, -14.568], [1.758, 7.209, -14.55], [-0.046, 4.693, -14.533], [4.332, 5.219, -14.531], [-7.3, 5.822, -14.444], [-4.859, 6.218, -13.312], [-2.046, 8.538, -12.109], [-0.004, 10.207, -12.08], [1.897, 8.5, -12.02], [4.028, 4.479, -12.023], [-2.052, 2.89, -11.969], [2.074, 2.808, -11.98], [0.031, 4.339, -11.963], [-4.114, 4.402, -11.916], [-1.989, 7.014, -10.074], [2.007, 7.006, -9.994], [6.014, 7.035, -9.998], [-5.992, 7.017, -9.966], [0.004, 11.422, -10.026], [0.019, 5.72, -10.017], [4.03, 5.739, -10.004], [-4.005, 5.711, -9.946], [-1.992, 8.555, -8.037], [1.996, 8.577, -8.008], [-1.993, 2.862, -7.996], [1.997, 2.881, -7.99], [-0.004, 10.126, -8.015], [4.014, 4.406, -8.014], [-0.006, 4.421, -8.007], [-3.995, 4.4, -7.97], [-4.002, 5.714, -6.003], [2.001, 7.021, -6.003], [8.004, 5.714, -6.003], [-2.001, 7.021, -6.003], [0.0, 5.714, -6.003], [6.003, 7.021, -6.003], [4.002, 5.714, -6.003], [-6.003, 7.021, -6.003], [-4.002, 4.406, -4.002], [2.001, 8.57, -4.002], [0.0, 10.119, -4.002], [-2.001, 8.57, -4.002], [0.0, 4.406, -4.002], [-2.001, 2.857, -4.002], [4.002, 4.406, -4.002], [2.001, 2.857, -4.002], [-4.002, 5.714, -2.001], [2.001, 7.021, -2.001], [8.004, 5.714, -2.001], [-2.001, 7.021, -2.001], [0.0, 5.714, -2.001], [6.003, 7.021, -2.001], [4.002, 5.714, -2.001], [-6.003, 7.021, -2.001], [-4.002, 4.406, 0.0], [2.001, 8.57, 0.0], [0.0, 10.119, 0.0], [-2.001, 8.57, 0.0], [0.0, 4.406, 0.0], [-2.001, 2.857, 0.0], [4.002, 4.406, 0.0], [2.001, 2.857, 0.0], [-4.002, 5.714, 2.001], [2.001, 7.021, 2.001], [8.004, 5.714, 2.001], [-2.001, 7.021, 2.001], [0.0, 5.714, 2.001], [6.003, 7.021, 2.001], [4.002, 5.714, 2.001], [-6.003, 7.021, 2.001], [-4.002, 4.406, 4.002], [2.001, 8.57, 4.002], [0.0, 10.119, 4.002], [-2.001, 8.57, 4.002], [0.0, 4.406, 4.002], [-2.001, 2.857, 4.002], [4.002, 4.406, 4.002], [2.001, 2.857, 4.002], [-4.002, 5.714, 6.003], [2.001, 7.021, 6.003], [8.004, 5.714, 6.003], [-2.001, 7.021, 6.003], [0.0, 5.714, 6.003], [6.003, 7.021, 6.003], [4.002, 5.714, 6.003], [-6.003, 7.021, 6.003], [4.001, 4.395, 7.966], [-0.014, 10.133, 8.006], [-0.012, 4.408, 8.012], [-3.999, 4.404, 8.011], [1.988, 8.592, 7.992], [-2.0, 8.573, 7.997], [1.988, 2.86, 8.01], [-2.001, 2.839, 8.038], [3.985, 5.7, 9.945], [-3.99, 5.732, 10.002], [-0.011, 5.698, 10.026], [1.997, 7.005, 9.962], [0.004, 11.425, 10.02], [-2.004, 7.025, 9.994], [-6.014, 6.999, 9.997], [6.0, 7.006, 10.072], [3.874, 4.388, 11.909], [0.014, 10.036, 11.96], [2.057, 8.509, 11.973], [-3.993, 4.466, 12.015], [-2.072, 8.589, 11.967], [-0.025, 4.481, 12.077], [1.879, 2.778, 12.026], [-2.071, 2.806, 12.113], [3.116, 6.191, 13.303], [0.673, 5.803, 14.441], [-3.696, 5.196, 14.526], [-0.066, 10.378, 14.531], [1.732, 1.483, 14.554], [-1.894, 7.682, 14.562], [5.355, 6.567, 14.67], [-1.004, 3.242, 14.832], [3.496, 3.988, 14.805], [2.546, 8.332, 14.825], [-5.882, 4.948, 16.18], [-1.476, 5.536, 16.23], [-2.205, 9.991, 16.251], [0.225, 8.114, 16.242], [-4.045, 7.401, 16.257], [-0.378, 1.022, 16.358], [1.196, 3.741, 16.362], [-3.318, 3.108, 16.464], [3.041, 6.184, 16.485], [-0.052, 10.28, 18.056], [1.747, 1.434, 18.021], [3.511, 3.943, 18.05], [2.488, 8.437, 18.094], [-3.686, 5.278, 18.089], [-1.889, 7.769, 18.041], [5.299, 6.513, 18.023], [-0.995, 3.346, 18.082], [0.74, 5.92, 18.046], [-5.91, 4.959, 19.825], [-4.101, 7.483, 19.791], [5.718, 4.29, 19.739], [-3.233, 3.028, 19.728], [-1.449, 5.59, 19.806], [0.283, 8.128, 19.828], [-0.474, 1.085, 19.705], [1.267, 3.645, 19.704], [3.056, 6.176, 19.718], [-0.116, 10.354, 21.542], [1.665, 1.454, 21.515], [3.468, 3.981, 21.485], [2.577, 8.408, 21.453], [-3.659, 5.26, 21.489], [-1.903, 7.815, 21.525], [5.258, 6.506, 21.446], [-0.969, 3.315, 21.438], [0.816, 5.862, 21.43], [-5.826, 4.907, 23.215], [-4.121, 7.501, 23.25], [5.656, 4.325, 23.267], [-3.198, 3.021, 23.137], [-1.391, 5.547, 23.137], [0.387, 8.083, 23.165], [-0.599, 1.153, 23.266], [1.226, 3.68, 23.206], [2.999, 6.185, 23.168], [-0.039, 10.319, 24.909], [1.667, 1.434, 24.891], [3.407, 4.016, 24.966], [2.608, 8.391, 24.881], [-3.592, 5.249, 24.905], [-1.83, 7.753, 24.876], [5.154, 6.544, 24.905], [-1.021, 3.389, 24.898], [0.773, 5.883, 24.92]]}, "structure_relaxed_in_r2scan": {"lattice_angstrom": [[8.004, 5.714, 0.0], [-8.004, 5.714, 0.0], [2.635, 3.792, 42.927]], "species": ["Pd", "Pd", "Pd", "Pd", "Pd", "Pd", "Pd", "Pd", "Pd", "In", "In", "In", "In", "In", "In", "In", "In", "In", "Pd", "In", "P", "In", "P", "In", "In", "P", "P", "P", "P", "P", "P", "Ga", "Ga", "Ga", "Ga", "In", "In", "In", "In", "P", "P", "P", "P", "Ga", "P", "Ga", "P", "Ga", "P", "Ga", "P", "P", "In", "P", "In", "P", "In", "P", "In", "Ga", "P", "Ga", "P", "Ga", "P", "Ga", "P", "P", "In", "P", "In", "P", "In", "P", "In", "Ga", "P", "Ga", "P", "Ga", "P", "Ga", "P", "P", "In", "P", "In", "P", "In", "P", "In", "Ga", "P", "Ga", "P", "Ga", "P", "Ga", "P", "P", "P", "P", "P", "In", "In", "In", "In", "Ga", "Ga", "Ga", "P", "Ga", "P", "P", "P", "P", "P", "In", "P", "In", "P", "In", "In", "Pd", "In", "In", "In", "In", "In", "In", "In", "In", "In", "Pd", "Pd", "Pd", "Pd", "Pd", "Pd", "Pd", "Pd", "Pd", "In", "In", "In", "In", "In", "In", "In", "In", "In", "Pd", "Pd", "Pd", "Pd", "Pd", "Pd", "Pd", "Pd", "Pd", "In", "In", "In", "In", "In", "In", "In", "In", "In", "Pd", "Pd", "Pd", "Pd", "Pd", "Pd", "Pd", "Pd", "Pd", "In", "In", "In", "In", "In", "In", "In", "In", "In"], "cartesian_positions_angstrom": [[-4.913, 6.193, -16.497], [-3.281, 8.82, -16.49], [-0.38, 6.754, -16.399], [1.262, 9.455, -16.413], [3.945, 7.438, -16.29], [0.259, 2.415, -16.288], [-2.191, 4.342, -16.284], [6.546, 5.582, -16.284], [2.139, 4.955, -16.194], [2.566, 2.639, -14.828], [-0.977, 9.001, -14.87], [-4.48, 3.989, -14.81], [-2.609, 6.621, -14.672], [-1.879, 2.023, -14.599], [1.721, 7.219, -14.569], [-0.043, 4.675, -14.536], [4.336, 5.238, -14.542], [-7.327, 5.806, -14.462], [-4.866, 6.194, -13.344], [-2.037, 8.538, -12.1], [0.006, 10.205, -12.07], [1.899, 8.48, -12.01], [4.043, 4.492, -12.017], [-2.041, 2.878, -11.968], [2.111, 2.804, -11.966], [0.048, 4.318, -11.956], [-4.117, 4.383, -11.909], [-1.988, 7.0, -10.069], [2.004, 6.993, -9.982], [6.011, 7.031, -9.991], [-5.995, 7.008, -9.957], [-0.002, 11.423, -10.015], [0.021, 5.702, -10.015], [4.032, 5.735, -9.992], [-4.009, 5.696, -9.948], [-1.993, 8.551, -8.039], [1.999, 8.576, -8.008], [-1.99, 2.859, -7.994], [1.997, 2.88, -7.987], [-0.003, 10.121, -8.01], [4.015, 4.402, -8.008], [-0.006, 4.416, -8.002], [-3.993, 4.395, -7.966], [-4.002, 5.714, -6.003], [2.001, 7.021, -6.003], [8.004, 5.714, -6.003], [-2.001, 7.021, -6.003], [0.0, 5.714, -6.003], [6.003, 7.021, -6.003], [4.002, 5.714, -6.003], [-6.003, 7.021, -6.003], [-4.002, 4.406, -4.002], [2.001, 8.57, -4.002], [0.0, 10.119, -4.002], [-2.001, 8.57, -4.002], [0.0, 4.406, -4.002], [-2.001, 2.857, -4.002], [4.002, 4.406, -4.002], [2.001, 2.857, -4.002], [-4.002, 5.714, -2.001], [2.001, 7.021, -2.001], [8.004, 5.714, -2.001], [-2.001, 7.021, -2.001], [0.0, 5.714, -2.001], [6.003, 7.021, -2.001], [4.002, 5.714, -2.001], [-6.003, 7.021, -2.001], [-4.002, 4.406, 0.0], [2.001, 8.57, 0.0], [0.0, 10.119, 0.0], [-2.001, 8.57, 0.0], [0.0, 4.406, 0.0], [-2.001, 2.857, 0.0], [4.002, 4.406, 0.0], [2.001, 2.857, 0.0], [-4.002, 5.714, 2.001], [2.001, 7.021, 2.001], [8.004, 5.714, 2.001], [-2.001, 7.021, 2.001], [0.0, 5.714, 2.001], [6.003, 7.021, 2.001], [4.002, 5.714, 2.001], [-6.003, 7.021, 2.001], [-4.002, 4.406, 4.002], [2.001, 8.57, 4.002], [0.0, 10.119, 4.002], [-2.001, 8.57, 4.002], [0.0, 4.406, 4.002], [-2.001, 2.857, 4.002], [4.002, 4.406, 4.002], [2.001, 2.857, 4.002], [-4.002, 5.714, 6.003], [2.001, 7.021, 6.003], [8.004, 5.714, 6.003], [-2.001, 7.021, 6.003], [0.0, 5.714, 6.003], [6.003, 7.021, 6.003], [4.002, 5.714, 6.003], [-6.003, 7.021, 6.003], [4.007, 4.395, 7.972], [-0.009, 10.127, 8.003], [-0.005, 4.404, 8.008], [-3.993, 4.399, 8.007], [1.993, 8.589, 7.991], [-1.995, 8.572, 7.996], [1.996, 2.858, 8.011], [-1.997, 2.834, 8.042], [3.991, 5.693, 9.962], [-3.978, 5.728, 9.992], [-0.006, 5.703, 10.013], [2.003, 7.005, 9.966], [0.012, 11.408, 10.02], [-1.998, 7.023, 9.988], [-6.008, 6.985, 9.985], [6.01, 6.996, 10.075], [3.884, 4.358, 11.916], [0.033, 10.026, 11.965], [2.102, 8.531, 11.966], [-3.966, 4.485, 12.013], [-2.045, 8.566, 11.976], [0.003, 4.488, 12.062], [1.887, 2.754, 12.015], [-2.036, 2.825, 12.102], [3.106, 6.184, 13.303], [0.65, 5.791, 14.47], [-3.7, 5.228, 14.545], [-0.073, 10.374, 14.548], [1.702, 1.493, 14.575], [-1.891, 7.72, 14.607], [5.349, 6.598, 14.684], [-1.011, 3.263, 14.869], [3.487, 3.994, 14.818], [2.545, 8.326, 14.833], [-5.89, 4.938, 16.201], [-1.493, 5.557, 16.282], [-2.228, 10.031, 16.292], [0.25, 8.108, 16.302], [-4.069, 7.432, 16.293], [-0.407, 1.031, 16.395], [1.219, 3.735, 16.414], [-3.314, 3.09, 16.502], [3.028, 6.185, 16.543], [-0.051, 10.294, 18.069], [1.743, 1.432, 18.015], [3.517, 3.939, 18.07], [2.482, 8.448, 18.095], [-3.694, 5.288, 18.089], [-1.897, 7.783, 18.028], [5.3, 6.524, 18.041], [-1.006, 3.343, 18.09], [0.725, 5.923, 18.055], [-5.891, 4.962, 19.809], [-4.089, 7.487, 19.784], [5.718, 4.302, 19.728], [-3.257, 3.026, 19.732], [-1.458, 5.587, 19.797], [0.28, 8.122, 19.79], [-0.47, 1.097, 19.752], [1.246, 3.643, 19.688], [3.037, 6.163, 19.733], [-0.101, 10.342, 21.524], [1.682, 1.454, 21.503], [3.467, 3.977, 21.476], [2.56, 8.419, 21.446], [-3.652, 5.257, 21.492], [-1.899, 7.818, 21.508], [5.244, 6.5, 21.437], [-0.982, 3.338, 21.428], [0.795, 5.863, 21.433], [-5.82, 4.916, 23.216], [-4.114, 7.515, 23.231], [5.682, 4.326, 23.26], [-3.208, 2.999, 23.113], [-1.405, 5.555, 23.165], [0.38, 8.087, 23.16], [-0.603, 1.163, 23.193], [1.217, 3.668, 23.2], [2.97, 6.18, 23.143], [-0.04, 10.329, 24.881], [1.661, 1.431, 24.862], [3.405, 4.026, 24.916], [2.613, 8.382, 24.853], [-3.598, 5.239, 24.893], [-1.82, 7.754, 24.858], [5.141, 6.549, 24.873], [-1.039, 3.384, 24.864], [0.764, 5.886, 24.913]]}}, {"contact_face": "(100)", "contact_strains_percent": [6.8, 0.3], "area_angstrom2": 68.6, "formula": "Ga18In51P39Pd26", "electron_barrier_eV": 1.04, "hole_barrier_eV": 0.7, "interface_energy_J_per_m2": 0.71, "k_mesh": [4, 4, 1], "largest_force_eV_per_angstrom": 0.052, "relaxation_settled": true, "thickest_mixed_layer_angstrom": 0.0, "contact_atoms": 56, "contact_atoms_over_3.6_angstrom_from_the_semiconductors": 42, "structure_from_the_learned_potential": {"lattice_angstrom": [[4.002, 5.714, 0.0], [-8.004, 5.714, 0.0], [-1.324, -1.903, 41.771]], "species": ["In", "In", "In", "In", "In", "In", "Pd", "Pd", "Pd", "Pd", "Pd", "Pd", "In", "In", "In", "In", "In", "In", "Pd", "In", "In", "In", "P", "P", "P", "P", "P", "P", "Ga", "Ga", "Ga", "In", "In", "In", "P", "P", "P", "Ga", "P", "Ga", "P", "Ga", "P", "P", "In", "P", "In", "P", "In", "Ga", "P", "Ga", "P", "Ga", "P", "P", "In", "P", "In", "P", "In", "Ga", "P", "Ga", "P", "Ga", "P", "P", "In", "P", "In", "P", "In", "Ga", "P", "Ga", "P", "Ga", "P", "P", "P", "P", "In", "In", "In", "Ga", "Ga", "Ga", "P", "P", "P", "P", "P", "P", "In", "In", "In", "Pd", "In", "In", "In", "In", "In", "In", "Pd", "Pd", "Pd", "Pd", "Pd", "Pd", "In", "In", "In", "In", "In", "In", "Pd", "Pd", "Pd", "Pd", "Pd", "Pd", "In", "In", "In", "In", "In", "In", "Pd", "Pd", "Pd", "Pd", "Pd", "Pd"], "cartesian_positions_angstrom": [[-0.341, 4.032, -17.852], [-1.03, 8.85, -17.835], [-3.65, 10.821, -17.844], [-3.056, 6.1, -17.631], [-5.731, 7.931, -17.737], [1.672, 7.048, -17.752], [-0.57, 6.322, -16.405], [-2.712, 3.772, -16.222], [-0.004, 1.584, -16.166], [-3.472, 8.632, -16.299], [2.062, 4.697, -16.231], [-5.412, 5.342, -16.079], [-1.109, 8.593, -14.857], [-0.265, 4.0, -14.804], [-5.613, 7.753, -14.674], [1.722, 6.985, -14.541], [-3.738, 10.765, -14.515], [-3.291, 5.688, -14.228], [-0.736, 6.307, -13.489], [-2.098, 2.754, -12.036], [-6.039, 8.693, -12.077], [-1.936, 8.47, -12.022], [-3.994, 4.456, -11.97], [-3.916, 10.109, -12.004], [-0.142, 4.464, -12.0], [-5.987, 7.084, -10.076], [1.997, 6.962, -10.012], [-1.986, 7.022, -9.962], [-3.952, 11.455, -10.035], [-3.997, 5.738, -9.997], [-0.018, 5.68, -9.948], [-2.011, 2.838, -8.029], [-5.988, 8.571, -8.021], [-2.001, 8.596, -7.989], [-3.999, 4.422, -8.002], [-3.995, 10.145, -8.019], [-0.004, 4.377, -7.968], [-4.002, 5.714, -6.003], [-2.001, 7.021, -6.003], [4.002, 5.714, -6.003], [-6.003, 7.021, -6.003], [0.0, 5.714, -6.003], [2.001, 7.021, -6.003], [-4.002, 4.406, -4.002], [-2.001, 8.57, -4.002], [-4.002, 10.119, -4.002], [2.001, 2.857, -4.002], [0.0, 4.406, -4.002], [-2.001, 2.857, -4.002], [-4.002, 5.714, -2.001], [-2.001, 7.021, -2.001], [4.002, 5.714, -2.001], [-6.003, 7.021, -2.001], [0.0, 5.714, -2.001], [2.001, 7.021, -2.001], [-4.002, 4.406, 0.0], [-2.001, 8.57, 0.0], [-4.002, 10.119, 0.0], [2.001, 2.857, 0.0], [0.0, 4.406, 0.0], [-2.001, 2.857, 0.0], [-4.002, 5.714, 2.001], [-2.001, 7.021, 2.001], [4.002, 5.714, 2.001], [-6.003, 7.021, 2.001], [0.0, 5.714, 2.001], [2.001, 7.021, 2.001], [-4.002, 4.406, 4.002], [-2.001, 8.57, 4.002], [-4.002, 10.119, 4.002], [2.001, 2.857, 4.002], [0.0, 4.406, 4.002], [-2.001, 2.857, 4.002], [-4.002, 5.714, 6.003], [-2.001, 7.021, 6.003], [4.002, 5.714, 6.003], [-6.003, 7.021, 6.003], [0.0, 5.714, 6.003], [2.001, 7.021, 6.003], [-4.014, 4.373, 7.969], [0.001, 4.427, 8.018], [-4.007, 10.128, 7.995], [-6.011, 8.591, 7.991], [-1.994, 2.854, 8.024], [-2.019, 8.546, 8.032], [-4.034, 5.674, 9.951], [-4.014, 11.439, 9.99], [0.041, 5.732, 10.035], [-6.007, 7.009, 9.959], [-2.015, 6.95, 10.012], [2.006, 7.077, 10.077], [-4.164, 4.452, 11.998], [0.076, 4.389, 12.009], [-4.016, 10.14, 11.95], [-5.964, 8.446, 12.024], [-2.112, 8.447, 12.039], [-2.05, 2.974, 12.079], [-4.758, 6.294, 13.487], [-7.315, 5.655, 14.194], [0.267, 5.05, 14.522], [-2.288, 6.983, 14.543], [-1.612, 2.033, 14.676], [-4.251, 4.0, 14.804], [-5.127, 8.582, 14.857], [2.608, 5.339, 16.086], [-1.93, 4.709, 16.251], [-0.02, 7.305, 16.174], [0.524, 2.926, 16.308], [-2.702, 9.481, 16.211], [-4.543, 6.325, 16.405], [-2.332, 7.062, 17.772], [-1.731, 2.212, 17.739], [-7.045, 6.111, 17.608], [0.369, 5.12, 17.845], [-5.014, 8.84, 17.829], [-4.315, 4.031, 17.847], [-0.046, 7.412, 19.376], [2.746, 5.585, 19.298], [-2.683, 9.479, 19.327], [-1.972, 4.671, 19.366], [0.6, 2.653, 19.334], [-4.718, 6.438, 19.35], [-4.326, 4.12, 20.912], [-1.696, 2.22, 20.862], [-7.026, 6.057, 20.886], [-2.389, 7.016, 20.882], [0.339, 5.081, 20.907], [-5.002, 8.865, 20.859], [-0.042, 7.51, 22.432], [2.662, 5.506, 22.402], [-2.609, 9.417, 22.461], [-2.003, 4.575, 22.422], [0.674, 2.747, 22.418], [-4.731, 6.447, 22.422]]}, "structure_relaxed_in_r2scan": {"lattice_angstrom": [[4.002, 5.714, 0.0], [-8.004, 5.714, 0.0], [-1.332, -1.901, 41.692]], "species": ["In", "In", "In", "In", "In", "In", "Pd", "Pd", "Pd", "Pd", "Pd", "Pd", "In", "In", "In", "In", "In", "In", "Pd", "In", "In", "In", "P", "P", "P", "P", "P", "P", "Ga", "Ga", "Ga", "In", "In", "In", "P", "P", "P", "Ga", "P", "Ga", "P", "Ga", "P", "P", "In", "P", "In", "P", "In", "Ga", "P", "Ga", "P", "Ga", "P", "P", "In", "P", "In", "P", "In", "Ga", "P", "Ga", "P", "Ga", "P", "P", "In", "P", "In", "P", "In", "Ga", "P", "Ga", "P", "Ga", "P", "P", "P", "P", "In", "In", "In", "Ga", "Ga", "Ga", "P", "P", "P", "P", "P", "P", "In", "In", "In", "Pd", "In", "In", "In", "In", "In", "In", "Pd", "Pd", "Pd", "Pd", "Pd", "Pd", "In", "In", "In", "In", "In", "In", "Pd", "Pd", "Pd", "Pd", "Pd", "Pd", "In", "In", "In", "In", "In", "In", "Pd", "Pd", "Pd", "Pd", "Pd", "Pd"], "cartesian_positions_angstrom": [[-0.324, 4.024, -17.813], [-1.019, 8.843, -17.809], [-3.656, 10.863, -17.795], [-3.054, 6.113, -17.606], [-5.731, 7.913, -17.709], [1.706, 7.052, -17.754], [-0.554, 6.365, -16.451], [-2.693, 3.752, -16.242], [-0.042, 1.656, -16.135], [-3.472, 8.616, -16.334], [2.047, 4.69, -16.268], [-5.375, 5.334, -16.082], [-1.142, 8.585, -14.851], [-0.24, 4.038, -14.792], [-5.628, 7.762, -14.695], [1.707, 6.999, -14.572], [-3.729, 10.793, -14.541], [-3.304, 5.661, -14.226], [-0.731, 6.322, -13.471], [-2.112, 2.714, -12.026], [-6.021, 8.674, -12.077], [-1.948, 8.478, -12.012], [-3.989, 4.437, -11.954], [-3.918, 10.113, -12.021], [-0.15, 4.404, -12.006], [-5.992, 7.077, -10.072], [1.993, 6.936, -10.002], [-1.993, 7.014, -9.959], [-3.949, 11.438, -10.033], [-4.004, 5.739, -9.99], [-0.028, 5.664, -9.962], [-2.018, 2.831, -8.029], [-5.989, 8.567, -8.022], [-2.004, 8.594, -7.987], [-3.999, 4.418, -8.0], [-3.996, 10.14, -8.017], [-0.01, 4.371, -7.977], [-4.002, 5.714, -6.003], [-2.001, 7.021, -6.003], [4.002, 5.714, -6.003], [-6.003, 7.021, -6.003], [0.0, 5.714, -6.003], [2.001, 7.021, -6.003], [-4.002, 4.406, -4.002], [-2.001, 8.57, -4.002], [-4.002, 10.119, -4.002], [2.001, 2.857, -4.002], [0.0, 4.406, -4.002], [-2.001, 2.857, -4.002], [-4.002, 5.714, -2.001], [-2.001, 7.021, -2.001], [4.002, 5.714, -2.001], [-6.003, 7.021, -2.001], [0.0, 5.714, -2.001], [2.001, 7.021, -2.001], [-4.002, 4.406, 0.0], [-2.001, 8.57, 0.0], [-4.002, 10.119, 0.0], [2.001, 2.857, 0.0], [0.0, 4.406, 0.0], [-2.001, 2.857, 0.0], [-4.002, 5.714, 2.001], [-2.001, 7.021, 2.001], [4.002, 5.714, 2.001], [-6.003, 7.021, 2.001], [0.0, 5.714, 2.001], [2.001, 7.021, 2.001], [-4.002, 4.406, 4.002], [-2.001, 8.57, 4.002], [-4.002, 10.119, 4.002], [2.001, 2.857, 4.002], [0.0, 4.406, 4.002], [-2.001, 2.857, 4.002], [-4.002, 5.714, 6.003], [-2.001, 7.021, 6.003], [4.002, 5.714, 6.003], [-6.003, 7.021, 6.003], [0.0, 5.714, 6.003], [2.001, 7.021, 6.003], [-4.017, 4.367, 7.98], [0.002, 4.422, 8.02], [-4.005, 10.125, 8.0], [-6.012, 8.586, 7.991], [-1.992, 2.85, 8.025], [-2.022, 8.539, 8.032], [-4.037, 5.654, 9.97], [-4.016, 11.439, 9.992], [0.046, 5.72, 10.038], [-6.007, 7.0, 9.962], [-2.017, 6.928, 10.001], [2.006, 7.071, 10.077], [-4.162, 4.383, 12.015], [0.075, 4.402, 12.035], [-4.004, 10.132, 11.959], [-5.972, 8.47, 12.008], [-2.128, 8.409, 12.033], [-2.023, 2.952, 12.087], [-4.736, 6.329, 13.453], [-7.291, 5.65, 14.221], [0.272, 5.087, 14.562], [-2.298, 6.996, 14.58], [-1.629, 2.05, 14.71], [-4.243, 4.045, 14.799], [-5.146, 8.592, 14.852], [2.652, 5.346, 16.107], [-1.95, 4.696, 16.302], [-0.058, 7.379, 16.157], [0.534, 2.915, 16.351], [-2.688, 9.46, 16.231], [-4.534, 6.367, 16.433], [-2.312, 7.065, 17.785], [-1.733, 2.203, 17.715], [-7.037, 6.12, 17.609], [0.362, 5.161, 17.81], [-5.01, 8.842, 17.81], [-4.316, 4.04, 17.826], [-0.022, 7.448, 19.374], [2.726, 5.537, 19.25], [-2.684, 9.483, 19.304], [-1.982, 4.634, 19.365], [0.614, 2.711, 19.347], [-4.698, 6.44, 19.334], [-4.354, 4.136, 20.902], [-1.684, 2.196, 20.814], [-7.013, 6.056, 20.85], [-2.373, 7.013, 20.849], [0.341, 5.104, 20.885], [-4.995, 8.876, 20.827], [-0.032, 7.544, 22.409], [2.691, 5.541, 22.33], [-2.637, 9.352, 22.448], [-2.003, 4.537, 22.348], [0.666, 2.729, 22.37], [-4.718, 6.517, 22.364]]}}, {"contact_face": "(110)", "contact_strains_percent": [1.0, 0.0], "area_angstrom2": 45.7, "formula": "Ga12In32P26Pd16", "electron_barrier_eV": 0.95, "hole_barrier_eV": 0.78, "interface_energy_J_per_m2": 0.76, "k_mesh": [6, 4, 1], "largest_force_eV_per_angstrom": 0.078, "relaxation_settled": true, "thickest_mixed_layer_angstrom": 0.0, "contact_atoms": 34, "contact_atoms_over_3.6_angstrom_from_the_semiconductors": 24, "structure_from_the_learned_potential": {"lattice_angstrom": [[0.0, 5.714, 0.0], [-8.004, 0.0, 0.0], [0.542, 1.132, 40.162]], "species": ["In", "In", "In", "Pd", "Pd", "Pd", "Pd", "In", "Pd", "In", "In", "P", "In", "In", "P", "P", "P", "Ga", "Ga", "In", "In", "P", "P", "Ga", "P", "Ga", "P", "P", "In", "P", "In", "Ga", "P", "Ga", "P", "P", "In", "P", "In", "Ga", "P", "Ga", "P", "P", "In", "P", "In", "Ga", "P", "Ga", "P", "P", "P", "In", "In", "Ga", "Ga", "P", "P", "P", "P", "In", "In", "In", "In", "Pd", "In", "Pd", "Pd", "Pd", "Pd", "In", "In", "In", "Pd", "Pd", "Pd", "In", "In", "In", "Pd", "Pd", "Pd", "In", "In", "In"], "cartesian_positions_angstrom": [[-2.214, 1.134, -16.697], [-7.484, 3.1, -16.577], [-4.894, 4.869, -16.529], [-4.912, 1.953, -16.65], [-7.497, 5.95, -16.523], [-2.051, 4.104, -16.532], [-0.984, 2.114, -14.491], [-3.571, 2.961, -14.497], [-3.588, 5.8, -14.259], [-6.22, 1.196, -14.265], [-0.839, 5.122, -14.194], [-3.94, 4.555, -12.152], [-5.952, 2.934, -12.04], [-1.985, 2.756, -11.974], [-0.017, 4.367, -11.878], [-5.98, 1.331, -10.041], [-2.013, 1.274, -9.972], [-4.008, 5.696, -10.025], [-7.992, 5.745, -9.968], [-5.993, 2.849, -8.009], [-2.001, 2.875, -8.0], [-4.008, 4.41, -8.011], [-7.988, 4.412, -7.991], [-4.002, 0.0, -6.003], [-6.003, 1.308, -6.003], [0.0, 0.0, -6.003], [-2.001, 1.308, -6.003], [-4.002, 4.406, -4.002], [-6.003, 2.857, -4.002], [0.0, 4.406, -4.002], [-2.001, 2.857, -4.002], [-4.002, 0.0, -2.001], [-6.003, 1.308, -2.001], [0.0, 0.0, -2.001], [-2.001, 1.308, -2.001], [-4.002, 4.406, 0.0], [-6.003, 2.857, 0.0], [0.0, 4.406, 0.0], [-2.001, 2.857, 0.0], [-4.002, 0.0, 2.001], [-6.003, 1.308, 2.001], [0.0, 0.0, 2.001], [-2.001, 1.308, 2.001], [-4.002, 4.406, 4.002], [-6.003, 2.857, 4.002], [0.0, 4.406, 4.002], [-2.001, 2.857, 4.002], [-4.002, 0.0, 6.003], [-6.003, 1.308, 6.003], [0.0, 0.0, 6.003], [-2.001, 1.308, 6.003], [-3.997, 4.384, 7.974], [-0.013, 4.416, 8.005], [-6.017, 2.871, 8.008], [-1.996, 2.839, 8.017], [-4.019, 5.69, 9.95], [-7.988, 5.735, 10.005], [-5.986, 1.292, 9.992], [-2.025, 1.287, 10.033], [-7.961, 4.31, 11.881], [-4.1, 4.442, 11.978], [-2.074, 2.944, 11.95], [-6.01, 2.631, 12.12], [-4.4, 0.256, 14.08], [-7.274, 4.4, 14.382], [-4.313, 2.973, 14.38], [-1.562, 1.91, 14.469], [-6.852, 1.501, 14.523], [-5.558, 5.09, 16.449], [-3.078, 1.14, 16.564], [-0.245, 3.259, 16.684], [-2.902, 4.105, 16.483], [-0.306, 0.379, 16.713], [-5.594, 2.297, 16.741], [-4.264, 3.285, 18.974], [-1.704, 5.052, 18.909], [-7.063, 1.436, 18.979], [-4.357, 0.364, 18.916], [-1.71, 2.234, 18.928], [-6.955, 4.264, 18.938], [-3.064, 1.273, 21.266], [-0.275, 3.271, 21.213], [-5.628, 5.151, 21.253], [-2.959, 4.181, 21.298], [-0.329, 0.388, 21.24], [-5.671, 2.279, 21.231]]}, "structure_relaxed_in_r2scan": {"lattice_angstrom": [[0.0, 5.714, 0.0], [-8.004, 0.0, 0.0], [0.571, 1.163, 40.252]], "species": ["In", "In", "In", "Pd", "Pd", "Pd", "Pd", "In", "Pd", "In", "In", "P", "In", "In", "P", "P", "P", "Ga", "Ga", "In", "In", "P", "P", "Ga", "P", "Ga", "P", "P", "In", "P", "In", "Ga", "P", "Ga", "P", "P", "In", "P", "In", "Ga", "P", "Ga", "P", "P", "In", "P", "In", "Ga", "P", "Ga", "P", "P", "P", "In", "In", "Ga", "Ga", "P", "P", "P", "P", "In", "In", "In", "In", "Pd", "In", "Pd", "Pd", "Pd", "Pd", "In", "In", "In", "Pd", "Pd", "Pd", "In", "In", "In", "Pd", "Pd", "Pd", "In", "In", "In"], "cartesian_positions_angstrom": [[-2.246, 1.107, -16.699], [-7.505, 3.11, -16.584], [-4.927, 4.846, -16.549], [-4.907, 1.977, -16.681], [-7.495, 5.959, -16.51], [-2.148, 4.052, -16.624], [-0.999, 2.113, -14.528], [-3.604, 2.924, -14.46], [-3.602, 5.754, -14.291], [-6.222, 1.187, -14.248], [-0.857, 5.104, -14.222], [-3.916, 4.525, -12.114], [-5.936, 2.928, -12.026], [-1.928, 2.746, -11.988], [0.011, 4.402, -11.897], [-5.974, 1.333, -10.028], [-2.006, 1.28, -9.97], [-4.0, 5.704, -10.013], [-7.985, 5.75, -9.965], [-5.989, 2.854, -8.007], [-1.994, 2.88, -8.002], [-4.002, 4.408, -8.005], [-7.984, 4.41, -7.991], [-4.002, 0.0, -6.003], [-6.003, 1.308, -6.003], [0.0, 0.0, -6.003], [-2.001, 1.308, -6.003], [-4.002, 4.406, -4.002], [-6.003, 2.857, -4.002], [0.0, 4.406, -4.002], [-2.001, 2.857, -4.002], [-4.002, 0.0, -2.001], [-6.003, 1.308, -2.001], [0.0, 0.0, -2.001], [-2.001, 1.308, -2.001], [-4.002, 4.406, 0.0], [-6.003, 2.857, 0.0], [0.0, 4.406, 0.0], [-2.001, 2.857, 0.0], [-4.002, 0.0, 2.001], [-6.003, 1.308, 2.001], [0.0, 0.0, 2.001], [-2.001, 1.308, 2.001], [-4.002, 4.406, 4.002], [-6.003, 2.857, 4.002], [0.0, 4.406, 4.002], [-2.001, 2.857, 4.002], [-4.002, 0.0, 6.003], [-6.003, 1.308, 6.003], [0.0, 0.0, 6.003], [-2.001, 1.308, 6.003], [-3.987, 4.385, 7.967], [-0.004, 4.421, 8.002], [-6.009, 2.881, 8.005], [-1.984, 2.846, 8.01], [-4.007, 5.7, 9.935], [-7.97, 5.744, 9.999], [-5.968, 1.303, 9.98], [-2.01, 1.292, 10.011], [-7.929, 4.328, 11.885], [-4.077, 4.451, 11.95], [-2.034, 2.952, 11.919], [-5.981, 2.637, 12.112], [-4.389, 0.198, 14.125], [-7.247, 4.374, 14.391], [-4.371, 2.951, 14.436], [-1.598, 1.89, 14.417], [-6.858, 1.473, 14.535], [-5.657, 5.141, 16.642], [-3.094, 1.098, 16.531], [-0.285, 3.226, 16.684], [-2.924, 4.073, 16.459], [-0.354, 0.367, 16.672], [-5.608, 2.299, 16.752], [-4.297, 3.29, 18.933], [-1.713, 5.022, 18.845], [-7.001, 1.319, 18.946], [-4.3, 0.389, 18.981], [-1.686, 2.217, 18.962], [-6.992, 4.201, 18.982], [-3.003, 1.289, 21.372], [-0.291, 3.302, 21.332], [-5.694, 5.162, 21.28], [-2.979, 4.182, 21.296], [-0.327, 0.412, 21.284], [-5.661, 2.283, 21.271]]}}, {"contact_face": "(111)", "contact_strains_percent": [0.0, -1.1], "area_angstrom2": 91.5, "formula": "Ga24In63P51Pd30", "electron_barrier_eV": 1.02, "hole_barrier_eV": 0.72, "interface_energy_J_per_m2": 0.76, "rough_electron_barriers_at_the_semiconductors_upper_and_lower_faces_from_the_field_in_its_middle_eV": [1.1, 0.93], "k_mesh": [4, 2, 1], "largest_force_eV_per_angstrom": 0.05, "relaxation_settled": true, "thickest_mixed_layer_angstrom": 0.0, "contact_atoms": 64, "contact_atoms_over_3.6_angstrom_from_the_semiconductors": 44, "structure_from_the_learned_potential": {"lattice_angstrom": [[-8.004, 0.0, 0.0], [-4.002, -11.427, 0.0], [3.573, -0.622, 39.342]], "species": ["Pd", "Pd", "Pd", "Pd", "Pd", "In", "In", "In", "In", "In", "Pd", "Pd", "Pd", "Pd", "Pd", "In", "In", "In", "In", "In", "In", "In", "In", "In", "In", "P", "P", "P", "P", "P", "P", "P", "Ga", "Ga", "Ga", "Ga", "In", "In", "In", "In", "P", "P", "P", "P", "Ga", "P", "Ga", "P", "Ga", "P", "Ga", "P", "P", "In", "P", "In", "P", "In", "P", "In", "Ga", "P", "Ga", "P", "Ga", "P", "Ga", "P", "P", "In", "P", "In", "P", "In", "P", "In", "Ga", "P", "Ga", "P", "Ga", "P", "Ga", "P", "P", "In", "P", "In", "P", "In", "P", "In", "Ga", "P", "Ga", "P", "Ga", "P", "Ga", "P", "P", "P", "P", "P", "In", "In", "In", "In", "Ga", "Ga", "Ga", "Ga", "P", "P", "P", "P", "P", "P", "P", "P", "In", "In", "In", "In", "In", "In", "In", "In", "Pd", "Pd", "Pd", "Pd", "Pd", "In", "In", "In", "In", "In", "Pd", "Pd", "Pd", "Pd", "Pd", "In", "In", "In", "In", "In", "Pd", "Pd", "Pd", "Pd", "Pd", "In", "In", "In", "In", "In", "Pd", "Pd", "Pd", "Pd", "Pd", "In", "In", "In", "In", "In"], "cartesian_positions_angstrom": [[-3.756, -7.679, -16.994], [-3.855, -3.091, -16.969], [-7.793, -9.948, -16.916], [-7.825, -5.365, -16.912], [-7.796, -0.834, -16.829], [-5.18, -5.364, -16.0], [-5.099, -9.976, -15.956], [-9.098, -7.652, -15.945], [-1.173, -3.059, -16.004], [-5.18, -0.781, -15.895], [-2.459, -5.308, -15.205], [-6.441, -7.742, -15.146], [-2.504, -0.84, -15.087], [-6.586, -3.114, -15.052], [-10.394, -9.81, -14.83], [-3.872, -7.526, -14.274], [-3.974, -3.052, -14.174], [-7.712, -10.05, -14.067], [-7.794, -5.466, -14.073], [-7.803, -0.562, -14.031], [-2.531, -4.978, -12.547], [-6.438, -3.279, -12.33], [-9.906, -8.884, -12.24], [-2.888, -1.178, -12.27], [-6.138, -8.417, -12.169], [-8.166, -6.91, -11.893], [-8.288, -1.516, -11.743], [-3.881, -7.2, -11.683], [-5.931, -10.027, -10.095], [-9.891, -10.236, -10.095], [-6.052, -4.434, -10.059], [-2.079, -4.413, -10.053], [-3.856, -0.048, -10.013], [-7.962, 0.008, -9.982], [-8.095, -5.715, -9.869], [-4.044, -5.727, -9.767], [-9.981, -8.647, -8.076], [-6.002, -2.849, -8.046], [-6.009, -8.593, -8.02], [-2.0, -2.828, -8.025], [-3.992, -1.299, -8.005], [-7.997, -1.291, -7.99], [-8.012, -7.056, -7.951], [-3.993, -7.1, -7.897], [-8.004, -5.714, -6.003], [-10.005, -10.119, -6.003], [-4.002, -5.714, -6.003], [-6.003, -10.119, -6.003], [-4.002, 0.0, -6.003], [-6.003, -4.406, -6.003], [0.0, 0.0, -6.003], [-2.001, -4.406, -6.003], [-8.004, -7.021, -4.002], [-10.005, -8.57, -4.002], [-4.002, -7.021, -4.002], [-6.003, -8.57, -4.002], [-4.002, -1.308, -4.002], [-6.003, -2.857, -4.002], [-8.004, -1.308, -4.002], [-2.001, -2.857, -4.002], [-8.004, -5.714, -2.001], [-10.005, -10.119, -2.001], [-4.002, -5.714, -2.001], [-6.003, -10.119, -2.001], [-4.002, 0.0, -2.001], [-6.003, -4.406, -2.001], [0.0, 0.0, -2.001], [-2.001, -4.406, -2.001], [-8.004, -7.021, 0.0], [-10.005, -8.57, 0.0], [-4.002, -7.021, 0.0], [-6.003, -8.57, 0.0], [-4.002, -1.308, 0.0], [-6.003, -2.857, 0.0], [-8.004, -1.308, 0.0], [-2.001, -2.857, 0.0], [-8.004, -5.714, 2.001], [-10.005, -10.119, 2.001], [-4.002, -5.714, 2.001], [-6.003, -10.119, 2.001], [-4.002, 0.0, 2.001], [-6.003, -4.406, 2.001], [0.0, 0.0, 2.001], [-2.001, -4.406, 2.001], [-8.004, -7.021, 4.002], [-10.005, -8.57, 4.002], [-4.002, -7.021, 4.002], [-6.003, -8.57, 4.002], [-4.002, -1.308, 4.002], [-6.003, -2.857, 4.002], [-8.004, -1.308, 4.002], [-2.001, -2.857, 4.002], [-8.004, -5.714, 6.003], [-10.005, -10.119, 6.003], [-4.002, -5.714, 6.003], [-6.003, -10.119, 6.003], [-4.002, 0.0, 6.003], [-6.003, -4.406, 6.003], [0.0, 0.0, 6.003], [-2.001, -4.406, 6.003], [-4.008, -1.313, 7.966], [-4.01, -7.052, 7.955], [-8.01, -7.078, 7.958], [-8.003, -1.292, 7.992], [-1.996, -2.845, 8.007], [-6.007, -8.61, 8.054], [-6.014, -2.875, 8.05], [-10.016, -8.608, 8.054], [-3.982, -5.722, 9.906], [-8.027, -5.785, 9.921], [-3.995, -0.003, 9.945], [-8.024, 0.01, 9.979], [-1.976, -4.439, 9.972], [-6.042, -4.476, 10.038], [-9.993, -10.136, 10.097], [-6.028, -10.09, 10.13], [-4.022, -1.654, 11.638], [-3.88, -7.144, 11.781], [-8.037, -1.228, 11.969], [-8.053, -6.924, 12.051], [-1.907, -2.976, 12.079], [-6.137, -3.02, 12.149], [-6.005, -8.512, 12.199], [-9.938, -8.822, 12.305], [-8.292, -4.74, 13.707], [-4.256, -10.723, 13.752], [-4.314, -5.784, 13.814], [-4.281, -1.042, 14.016], [-8.068, -8.119, 14.165], [-5.782, -3.782, 14.736], [-9.776, -10.386, 14.804], [-5.189, -8.344, 14.875], [-1.68, -1.298, 15.078], [-6.961, -10.319, 15.599], [-2.901, -3.697, 15.504], [-10.586, -8.0, 15.6], [-6.934, -1.44, 15.618], [-6.86, -6.23, 15.766], [-8.278, -3.772, 16.433], [-4.165, -5.987, 16.578], [-4.206, -10.592, 16.682], [-4.204, -1.463, 16.727], [-8.214, -8.296, 16.977], [-1.514, -1.442, 17.728], [-9.572, -10.588, 17.629], [-5.457, -8.306, 17.673], [-9.525, -5.943, 17.638], [-5.615, -3.73, 17.539], [-6.855, -6.01, 18.568], [-2.941, -3.736, 18.42], [-6.821, -1.429, 18.565], [-6.868, -10.574, 18.506], [-10.836, -8.268, 18.56], [-8.266, -3.697, 19.477], [-4.187, -1.429, 19.552], [-4.197, -10.575, 19.547], [-8.2, -8.297, 19.625], [-4.208, -6.0, 19.51], [-5.523, -8.291, 20.548], [-9.584, -5.955, 20.522], [-5.599, -3.723, 20.347], [-1.546, -1.413, 20.611], [-9.531, -10.604, 20.557], [-6.894, -5.974, 21.376], [-2.951, -3.701, 21.391], [-6.886, -1.45, 21.423], [-6.87, -10.583, 21.476], [-10.882, -8.286, 21.405]]}, "structure_relaxed_in_r2scan": {"lattice_angstrom": [[-8.004, 0.0, 0.0], [-4.002, -11.427, 0.0], [3.592, -0.621, 39.395]], "species": ["Pd", "Pd", "Pd", "Pd", "Pd", "In", "In", "In", "In", "In", "Pd", "Pd", "Pd", "Pd", "Pd", "In", "In", "In", "In", "In", "In", "In", "In", "In", "In", "P", "P", "P", "P", "P", "P", "P", "Ga", "Ga", "Ga", "Ga", "In", "In", "In", "In", "P", "P", "P", "P", "Ga", "P", "Ga", "P", "Ga", "P", "Ga", "P", "P", "In", "P", "In", "P", "In", "P", "In", "Ga", "P", "Ga", "P", "Ga", "P", "Ga", "P", "P", "In", "P", "In", "P", "In", "P", "In", "Ga", "P", "Ga", "P", "Ga", "P", "Ga", "P", "P", "In", "P", "In", "P", "In", "P", "In", "Ga", "P", "Ga", "P", "Ga", "P", "Ga", "P", "P", "P", "P", "P", "In", "In", "In", "In", "Ga", "Ga", "Ga", "Ga", "P", "P", "P", "P", "P", "P", "P", "P", "In", "In", "In", "In", "In", "In", "In", "In", "Pd", "Pd", "Pd", "Pd", "Pd", "In", "In", "In", "In", "In", "Pd", "Pd", "Pd", "Pd", "Pd", "In", "In", "In", "In", "In", "Pd", "Pd", "Pd", "Pd", "Pd", "In", "In", "In", "In", "In", "Pd", "Pd", "Pd", "Pd", "Pd", "In", "In", "In", "In", "In"], "cartesian_positions_angstrom": [[-3.805, -7.656, -17.037], [-3.827, -3.063, -16.904], [-7.836, -9.926, -16.917], [-7.812, -5.324, -16.959], [-7.81, -0.826, -16.828], [-5.188, -5.33, -15.99], [-5.104, -9.96, -15.965], [-9.127, -7.624, -15.99], [-1.165, -3.07, -16.02], [-5.183, -0.772, -15.881], [-2.491, -5.317, -15.249], [-6.465, -7.683, -15.273], [-2.483, -0.842, -15.179], [-6.604, -3.084, -15.042], [-10.364, -9.787, -14.824], [-3.894, -7.553, -14.3], [-3.996, -3.045, -14.136], [-7.658, -10.055, -14.06], [-7.815, -5.515, -14.082], [-7.8, -0.538, -14.056], [-2.497, -4.944, -12.567], [-6.565, -3.348, -12.345], [-9.908, -8.875, -12.243], [-2.89, -1.2, -12.279], [-6.126, -8.522, -12.103], [-8.124, -6.966, -11.886], [-8.298, -1.485, -11.768], [-3.896, -7.206, -11.714], [-5.919, -10.053, -10.022], [-9.888, -10.233, -10.09], [-6.057, -4.432, -10.061], [-2.077, -4.428, -10.053], [-3.845, -0.065, -10.024], [-7.952, 0.006, -9.974], [-8.088, -5.732, -9.881], [-4.053, -5.73, -9.796], [-9.983, -8.647, -8.08], [-6.0, -2.854, -8.044], [-6.008, -8.577, -7.997], [-2.003, -2.835, -8.028], [-3.993, -1.306, -8.0], [-7.996, -1.302, -7.986], [-8.018, -7.058, -7.947], [-3.991, -7.09, -7.907], [-8.004, -5.714, -6.003], [-10.005, -10.119, -6.003], [-4.002, -5.714, -6.003], [-6.003, -10.119, -6.003], [-4.002, 0.0, -6.003], [-6.003, -4.406, -6.003], [0.0, 0.0, -6.003], [-2.001, -4.406, -6.003], [-8.004, -7.021, -4.002], [-10.005, -8.57, -4.002], [-4.002, -7.021, -4.002], [-6.003, -8.57, -4.002], [-4.002, -1.308, -4.002], [-6.003, -2.857, -4.002], [-8.004, -1.308, -4.002], [-2.001, -2.857, -4.002], [-8.004, -5.714, -2.001], [-10.005, -10.119, -2.001], [-4.002, -5.714, -2.001], [-6.003, -10.119, -2.001], [-4.002, 0.0, -2.001], [-6.003, -4.406, -2.001], [0.0, 0.0, -2.001], [-2.001, -4.406, -2.001], [-8.004, -7.021, 0.0], [-10.005, -8.57, 0.0], [-4.002, -7.021, 0.0], [-6.003, -8.57, 0.0], [-4.002, -1.308, 0.0], [-6.003, -2.857, 0.0], [-8.004, -1.308, 0.0], [-2.001, -2.857, 0.0], [-8.004, -5.714, 2.001], [-10.005, -10.119, 2.001], [-4.002, -5.714, 2.001], [-6.003, -10.119, 2.001], [-4.002, 0.0, 2.001], [-6.003, -4.406, 2.001], [0.0, 0.0, 2.001], [-2.001, -4.406, 2.001], [-8.004, -7.021, 4.002], [-10.005, -8.57, 4.002], [-4.002, -7.021, 4.002], [-6.003, -8.57, 4.002], [-4.002, -1.308, 4.002], [-6.003, -2.857, 4.002], [-8.004, -1.308, 4.002], [-2.001, -2.857, 4.002], [-8.004, -5.714, 6.003], [-10.005, -10.119, 6.003], [-4.002, -5.714, 6.003], [-6.003, -10.119, 6.003], [-4.002, 0.0, 6.003], [-6.003, -4.406, 6.003], [0.0, 0.0, 6.003], [-2.001, -4.406, 6.003], [-4.008, -1.312, 7.968], [-4.012, -7.05, 7.953], [-8.012, -7.078, 7.954], [-8.002, -1.287, 7.994], [-1.993, -2.838, 8.002], [-6.008, -8.606, 8.054], [-6.014, -2.869, 8.046], [-10.016, -8.602, 8.049], [-3.997, -5.702, 9.894], [-8.041, -5.783, 9.917], [-4.002, 0.004, 9.946], [-8.03, 0.027, 9.979], [-1.985, -4.428, 9.965], [-6.057, -4.466, 10.028], [-9.995, -10.123, 10.095], [-6.037, -10.078, 10.135], [-4.03, -1.641, 11.651], [-3.895, -7.125, 11.761], [-8.025, -1.214, 11.97], [-8.065, -6.897, 12.05], [-1.895, -2.953, 12.061], [-6.124, -3.026, 12.154], [-6.003, -8.503, 12.216], [-9.956, -8.792, 12.305], [-8.265, -4.725, 13.691], [-4.249, -10.742, 13.771], [-4.298, -5.814, 13.834], [-4.269, -1.043, 14.039], [-8.064, -8.141, 14.143], [-5.738, -3.769, 14.752], [-9.766, -10.367, 14.814], [-5.178, -8.367, 14.902], [-1.689, -1.301, 15.124], [-6.955, -10.326, 15.579], [-2.892, -3.717, 15.487], [-10.573, -7.957, 15.557], [-6.928, -1.446, 15.62], [-6.875, -6.235, 15.754], [-8.297, -3.763, 16.481], [-4.184, -5.988, 16.598], [-4.243, -10.647, 16.727], [-4.217, -1.5, 16.741], [-8.218, -8.322, 16.968], [-1.519, -1.466, 17.766], [-9.577, -10.617, 17.63], [-5.475, -8.328, 17.674], [-9.519, -5.958, 17.675], [-5.628, -3.752, 17.541], [-6.852, -6.043, 18.572], [-2.927, -3.754, 18.417], [-6.842, -1.466, 18.57], [-6.877, -10.596, 18.517], [-10.857, -8.303, 18.475], [-8.257, -3.72, 19.532], [-4.182, -1.447, 19.579], [-4.183, -10.588, 19.569], [-8.207, -8.294, 19.624], [-4.178, -6.024, 19.513], [-5.515, -8.313, 20.539], [-9.556, -5.944, 20.619], [-5.547, -3.75, 20.324], [-1.538, -1.397, 20.662], [-9.499, -10.615, 20.588], [-6.865, -5.963, 21.382], [-2.916, -3.68, 21.424], [-6.871, -1.452, 21.422], [-6.872, -10.575, 21.504], [-10.881, -8.279, 21.364]]}}], "notes_on_the_results": {"notes": ["the search could add or remove atoms at the chemical potentials given, as if from a reservoir, and the interface energy includes what that gained; had the two crystals been their only source, with pure elements left over or the alloy's proportions shifted, the same cells would give 0.91 J/m², or less if those elements reacted in turn"]}, "run_times": ["structure search with the learned potential PET-MAD, 4 runs (86 to 187 atoms): 495 to 1,315 s each on 16 vCPUs (AMD EPYC, Intel Xeon).", "r²SCAN relaxation in our DFT code, 4 runs (86 to 187 atoms): 73 to 259 s each on 16 vCPUs (AMD EPYC).", "r²SCAN single point in our DFT code (187 atoms): 515 s on 60 vCPUs (AMD EPYC).", "r²SCAN single point in our DFT code, 3 runs (86 to 168 atoms): 124 to 279 s each on 16 vCPUs (AMD EPYC)."]}